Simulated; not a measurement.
{"formula": "C14H32MgN10O16", "space_group": "P-1", "property": "relaxed structure and formation energy", "method": {"name": "r²SCAN+rVV10", "program": "dft", "known_error": "On molecular and organic crystals with hydrogen in our tests, none with a Hubbard U, it put 14 formation energies 0.1 eV per atom below their measured enthalpies, and made volumes 5% too small, on average. Its competing phases and elements may have used any of our builds. Put on one zero, their energies agreed within 0.13 meV per atom in nine of ten, but about one magnetic run in fifty ended in another state."}, "notes": ["The hull is built from a list of measured and predicted phases of these elements, in the same method. Most of those were relaxed by a learned potential and then loosely by DFT, which in a few left the potential's cell as it was.", "The formation energy leaves out zero-point energy, which matters with so much hydrogen, and in our tests those of compounds rich in N–H bonds lay 0.06 to 0.19 eV per atom below their measured enthalpies.", "The cohesive energy is relative to free atoms, and not to free molecules.", "An organic compound can lie far above the hull and still keep, since its bonds change only over high barriers.", "The groups are judged by their atoms' distances, and leave out bonds to metals.", "A label such as C1 counts that element's sites, in the structure's order.", "The formation energy is relative to hcp Mg, graphite, O₂ molecules, N₂ molecules and H₂ molecules.", "Our list of phases has no other structure of this formula, so none was compared."], "caution": "Some of these results are doubtful; see the notes after them.", "structure": {"cell": {"a": 7.217, "b": 7.403, "c": 12.155, "alpha": 86.64, "beta": 73.81, "gamma": 82.58}, "sites": [["Mg", "1a", 0, 0, 0], ["C", "2i", 0.0135, 0.239, 0.491], ["C", "2i", 0.1298, 0.2692, 0.5665], ["C", "2i", 0.1451, 0.4085, 0.7417], ["C", "2i", 0.1632, 0.5802, 0.3099], ["C", "2i", 0.1919, 0.6988, 0.4734], ["C", "2i", 0.4421, 0.4158, 0.9054], ["C", "2i", 0.4499, 0.4372, 0.1702], ["O", "2i", 0.0172, 0.1166, 0.3261], ["O", "2i", 0.0089, 0.7419, 0.9454], ["O", "2i", 0.113, 0.908, 0.1365], ["O", "2i", 0.2715, 0.4695, 0.9645], ["O", "2i", 0.2839, 0.0027, 0.9024], ["O", "2i", 0.3037, 0.213, 0.5482], ["O", "2i", 0.4609, 0.9451, 0.681], ["O", "2i", 0.4787, 0.7441, 0.0942], ["N", "2i", 0.0348, 0.3694, 0.6634], ["N", "2i", 0.1115, 0.1497, 0.3952], ["N", "2i", 0.244, 0.49, 0.2135], ["N", "2i", 0.2742, 0.6126, 0.375], ["N", "2i", 0.3049, 0.7261, 0.5382], ["H", "2i", 0.1052, 0.3231, 0.0194], ["H", "2i", 0.1021, 0.3272, 0.8204], ["H", "2i", 0.0972, 0.9886, 0.2004], ["H", "2i", 0.1198, 0.5536, 0.7595], ["H", "2i", 0.1221, 0.6535, 0.9484], ["H", "2i", 0.165, 0.4786, 0.1581], ["H", "2i", 0.2458, 0.8448, 0.1208], ["H", "2i", 0.2465, 0.8005, 0.6096], ["H", "2i", 0.2982, 0.3707, 0.7002], ["H", "2i", 0.3424, 0.9782, 0.8203], ["H", "2i", 0.366, 0.0874, 0.919], ["H", "2i", 0.4225, 0.0417, 0.6313], ["H", "2i", 0.4515, 0.7003, 0.507], ["H", "2i", 0.3987, 0.0861, 0.3508], ["H", "2i", 0.4872, 0.5951, 0.7581], ["H", "2i", 0.4735, 0.3141, 0.1207]], "relaxed_in": "r²SCAN+rVV10", "before_relaxation": {"source": "a measured one from the Crystallography Open Database", "space_group": "P-1", "cell": {"a": 7.315, "b": 7.592, "c": 12.302, "alpha": 86.66, "beta": 73.17, "gamma": 81.79}, "sites": [["Mg", "1a", 0, 0, 0], ["C", "2i", 0.0089, 0.242, 0.4923], ["C", "2i", 0.123, 0.2728, 0.5664], ["C", "2i", 0.1331, 0.4086, 0.7412], ["C", "2i", 0.1725, 0.5833, 0.3088], ["C", "2i", 0.1962, 0.6987, 0.4713], ["C", "2i", 0.4353, 0.4086, 0.908], ["C", "2i", 0.4615, 0.4482, 0.1684], ["O", "2i", 0.0157, 0.1221, 0.3286], ["O", "2i", 0.0169, 0.7445, 0.9504], ["O", "2i", 0.1168, 0.9192, 0.1344], ["O", "2i", 0.2666, 0.4614, 0.9681], ["O", "2i", 0.2797, 0.0058, 0.9005], ["O", "2i", 0.2962, 0.2212, 0.5472], ["O", "2i", 0.4553, 0.9464, 0.6781], ["O", "2i", 0.4829, 0.7469, 0.0928], ["N", "2i", 0.0251, 0.3685, 0.6639], ["N", "2i", 0.1093, 0.1548, 0.3967], ["N", "2i", 0.2551, 0.4981, 0.2118], ["N", "2i", 0.2809, 0.6142, 0.373], ["N", "2i", 0.3061, 0.7271, 0.5344], ["H", "2i", 0.0794, 0.307, 0.0271], ["H", "2i", 0.0943, 0.3395, 0.812], ["H", "2i", 0.097, 0.9813, 0.1901], ["H", "2i", 0.1056, 0.5359, 0.7579], ["H", "2i", 0.1099, 0.6709, 0.9519], ["H", "2i", 0.181, 0.4707, 0.172], ["H", "2i", 0.226, 0.864, 0.1242], ["H", "2i", 0.2551, 0.7821, 0.5994], ["H", "2i", 0.2714, 0.3772, 0.7053], ["H", "2i", 0.324, 0.982, 0.8331], ["H", "2i", 0.348, 0.076, 0.9118], ["H", "2i", 0.421, 0.0246, 0.6365], ["H", "2i", 0.4308, 0.6911, 0.5116], ["H", "2i", 0.4318, 0.094, 0.3509], ["H", "2i", 0.4837, 0.5772, 0.7667], ["H", "2i", 0.4865, 0.3374, 0.1248]]}}, "values": {"formation_energy_eV_per_atom": -0.646, "energy_above_hull_meV_per_atom": 167, "cohesive_energy_eV_per_atom": 4.45, "band_gap_eV": 1.99, "gap_is_direct": true, "least_direct_gap_eV": 1.99, "density_g_per_cm3": 1.67, "volume_Å3_per_atom": 8.47, "magnetic_order": "none", "covalent_groups_of_non_metals_per_formula_unit": {"C7H8N5O4": 2, "H2O": 8}, "dimensions_of_bonding": 0, "is_polar": false, "nearest_neighbours_Å": {"O–H": 0.97, "N–H": 1.01, "C–H": 1.09, "C–O": 1.23, "O–N": 1.27, "C–N": 1.32, "Mg–O": 2.05}, "neighbours": {"Mg": "6 O (2 at 2.05, 2 at 2.06 and 2 at 2.09 Å) [MgO₆ octahedron, angles 87 to 93°]", "C1": "1 N at 1.34 Å and 2 C at 1.44 and 1.45 Å", "C2": "1 O at 1.23 Å, 1 N at 1.39 Å and 1 C at 1.45 Å", "C3": "3 H at 1.09 Å and 1 N at 1.46 Å", "C4": "3 N (1 at 1.32, 1 at 1.33 and 1 at 1.38 Å)", "C5": "2 N at 1.32 and 1.34 Å and 1 C at 1.44 Å", "C6": "2 O at 1.25 and 1.27 Å (124° apart) and 1 C at 1.53 Å", "C7": "2 H at 1.09 Å (108° apart), 1 N at 1.44 Å and 1 C at 1.53 Å (N–C–C 113°)", "O1": "1 N at 1.27 Å", "O2, O3 and O5": "2 H at 0.98 to 0.99 Å (103 to 106° apart) and 1 Mg at 2.05 to 2.09 Å", "O4, O6 and O8": "1 C at 1.23 to 1.27 Å", "O7": "2 H at 0.97 and 0.98 Å (106° apart)", "N1": "3 C (1 at 1.38, 1 at 1.39 and 1 at 1.46 Å)", "N2": "1 O at 1.27 Å and 1 C at 1.34 Å (O–N–C 118°)", "N3": "1 H at 1.01 Å and 2 C at 1.33 and 1.44 Å (C–N–C 124°)", "N4": "2 C at 1.32 and 1.34 Å (119° apart)", "N5": "2 H at 1.01 and 1.02 Å (120° apart) and 1 C at 1.32 Å", "H1, H5, H7 and H10": "1 O at 0.98 to 0.99 Å, facing 1 O at 1.66 to 1.70 Å (O–H···O 166 to 178°)", "H2, H4, H9, H15 and H16": "1 C at 1.09 Å", "H3, H11 and H12": "1 O at 0.97 to 0.98 Å, facing 1 O at 1.75 to 1.85 Å (O–H···O 163 to 169°)", "H6": "1 N at 1.01 Å, facing 1 O at 2.26 Å (N–H···O 128°)", "H8 and H13": "1 N at 1.01 to 1.02 Å, facing 1 O at 1.88 to 1.89 Å (N–H···O 127 to 150°)", "H14": "1 O at 0.98 Å, facing 1 N at 1.99 Å (O–H···N 173°)"}, "lowest_mixture_of_other_formulas": [{"formula": "NH4CH2O2N", "space_group": "Ibam", "share_of_atoms": 0.584, "formation_energy_eV_per_atom": -0.731, "structure_is_from": "the Materials Project"}, {"formula": "NH4HCO3", "space_group": "Pccn", "share_of_atoms": 0.24, "formation_energy_eV_per_atom": -0.965, "structure_is_from": "the Materials Project"}, {"formula": "C", "share_of_atoms": 0.101}, {"formula": "MgCO3", "space_group": "R-3c", "share_of_atoms": 0.069, "formation_energy_eV_per_atom": -2.26, "structure_is_from": "the Materials Project"}, {"formula": "N2", "space_group": "P4_2/mnm", "share_of_atoms": 0.007, "formation_energy_eV_per_atom": -0.047, "structure_is_from": "the Materials Project"}], "energy_above_that_mixture_meV_per_atom": 167}, "measured": ["Measured at 150 K: a = 7.315 Å, b = 7.592 Å, c = 12.302 Å, α = 86.66°, β = 73.17° and γ = 81.79° (Acta Crystallographica C, 2000; COD 2010580). The relaxed volume is 4.5% smaller. In the measured cell, the relaxed fractional coordinates put every atom but H within 0.13 Å of its measured place, and every H within 0.26 Å. A measured place of H is often rough, above all where it was found with X-rays, which hardly see H and put it too near the atom that it is bonded to."], "notes_on_the_results": {"notes": ["DFT reaches this structure both by itself and after a learned potential has taken the relaxation's first steps. No distortion of lower symmetry was looked for, except any that an order of spins or orbitals brings, so the crystal may be unstable against one.", "The strongest bonds, judged by their lengths, form separate C₇H₈O₄N₅, MgO₆H₁₂ and H₂O groups, and the shortest contact between those is O–H at 1.66 Å. Between atoms other than H it is O–O at 2.63 Å.", "No moments survive from a start with parallel spins.", "The band gap is direct, at the zone-boundary point k = (0.5, 0, 0). Here k is in the reciprocal axes of the conventional cell.", "In our tests on crystals of molecules, so narrow a gap in r²SCAN+rVV10 was typically 25 to 40% narrower than HSE06's, which may itself be too narrow."]}, "run_times": {"relaxation_and_ground_state": ["The learned potential PET-MAD, first guess at the structure, which DFT may not use (73 atoms): 51 s on 4 vCPUs (AMD EPYC).", "r²SCAN+rVV10 single point, 2 runs (73 atoms, 18 k-points, spin-polarised): 15 to 20 s each on 16 vCPUs (AMD EPYC).", "r²SCAN+rVV10 relaxation, 4 runs (73 atoms): from 23 s (12 k-points, 5 steps) to 50 s (75 k-points, 2 steps) on 16 vCPUs, summing to 2.4 min.", "r²SCAN+rVV10 single point with band energies, 2 runs (73 atoms, 18 k-points): 22 s (bands at 54 k-points) and 46 s (bands at 96 k-points) on 16 vCPUs.", "Together these used 69 vCPU-minutes."]}}